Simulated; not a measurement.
{"formula": "Li7Cu6O12", "space_group": "P-1", "property": "relaxed structure and formation energy", "method": {"name": "r²SCAN", "program": "dft", "known_error": "On oxides and halides in our tests, it missed measured formation enthalpies by 0.07 eV per atom and volumes by 1% on average. Its competing phases and elements may have used any of our builds. Put on one zero, their energies agreed within 0.13 meV per atom in nine of ten, but about one magnetic run in fifty ended in another state."}, "notes": ["The hull is built from a list of measured and predicted phases of these elements, in the same method. Most of those were relaxed by a learned potential and then loosely by DFT, which in a few left the potential's cell as it was.", "In our tests the cohesive energies of 22 transition metals missed by 0.4 eV per atom on average, and a compound carries its elements' errors in proportion.", "A label such as Li1 counts that element's sites, in the structure's order.", "The formation energy is relative to bcc Li, fcc Cu and O₂ molecules.", "Our list of phases has no other structure of this formula, so none was compared.", "Without a U, r²SCAN can turn an insulating oxide or halide with moments into a metal.", "r²SCAN can give a metal moments that are too large, or that the real one lacks, and can choose the wrong order."], "caution": "Some of these results are doubtful; see the notes after them.", "values": {"formation_energy_eV_per_atom": -1.294, "energy_above_hull_meV_per_atom": 42, "cohesive_energy_eV_per_atom": 4.03, "band_gap_eV": 0.0, "states_at_fermi_level_per_eV_per_atom": 0.17, "unenhanced_sommerfeld_coefficient_mJ_per_K2_per_mol_of_atoms": 0.4, "density_g_per_cm3": 4.06, "volume_Å3_per_atom": 10.17, "magnetic_order": "ferromagnetic", "kind_of_order_is_decided_in_this_method": false, "net_moment_μB_per_formula_unit": 1.0, "dimensions_of_bonding": 3, "is_polar": false, "nearest_neighbours_Å": {"Cu–O": 1.8, "Li–O": 1.88}, "neighbours": {"Li1 and Li3": "4 O at 1.88 to 2.03 Å [LiO₄, with angles of 83 to 180°]", "Li2": "5 O at 1.98 to 2.11 Å", "Li4": "5 O (4 at 1.93 to 2.02 and 1 at 2.41 Å)", "Cu1": "4 O (2 at 1.86, 1 at 1.87 and 1 at 1.88 Å) [CuO₄ square, angles 84 to 97°]", "Cu2 and Cu3": "4 O at 1.80 to 1.84 Å [CuO₄ square, angles 86 to 96°]", "O1 and O6": "2 Cu at 1.80 to 1.86 Å and 2 Li at 1.93 to 2.02 Å", "O2, O4 and O5": "2 Cu at 1.82 to 1.87 Å and 3 Li at 1.88 to 2.11 Å", "O3": "2 Cu at 1.83 and 1.88 Å and 3 Li (1 at 1.95, 1 at 2.03 and 1 at 2.41 Å)"}, "shortest_distances_of_other_pairs_Å": {"Li–Li": 2.29, "Li–Cu": 2.61, "Cu–Cu": 2.64}, "lowest_mixture_of_other_formulas": [{"formula": "LiCuO2", "space_group": "P2_1/c", "share_of_atoms": 0.64, "formation_energy_eV_per_atom": -1.28, "structure_is_from": "OQMD"}, {"formula": "Li3CuO3", "space_group": "P4_2/mnm", "share_of_atoms": 0.28, "formation_energy_eV_per_atom": -1.626, "structure_is_from": "the Materials Project"}, {"formula": "CuO", "space_group": "C2/c", "share_of_atoms": 0.08, "formation_energy_eV_per_atom": -0.771, "structure_is_from": "the Materials Project"}], "energy_above_that_mixture_meV_per_atom": 42}, "structure": {"cell": {"a": 5.182, "b": 6.857, "c": 7.97, "alpha": 108.04, "beta": 102.88, "gamma": 99.31}, "sites": [["Li", "1a", 0, 0, 0], ["Li", "2i", -0.0464, 0.0611, 0.3427], ["Li", "2i", 0.0339, 0.3434, 0.9142], ["Li", "2i", 0.0532, 0.4324, 0.6301], ["Cu", "2i", 0.4775, 0.7708, 0.851], ["Cu", "2i", 0.4988, 0.7295, 0.1786], ["Cu", "2i", 0.4934, 0.76, 0.5164], ["O", "2i", 0.2601, 0.6296, 0.2843], ["O", "2i", 0.2256, 0.7014, 0.6218], ["O", "2i", 0.2423, 0.639, 0.9544], ["O", "2i", 0.2421, 0.1935, 0.5976], ["O", "2i", 0.2613, 0.1573, 0.9222], ["O", "2i", 0.2811, 0.105, 0.2492]], "relaxed_in": "r²SCAN", "before_relaxation": {"source": "a calculated one from the Materials Project", "space_group": "P-1", "cell": {"a": 5.213, "b": 6.857, "c": 8.256, "alpha": 101.46, "beta": 105.42, "gamma": 99.8}, "sites": [["Li", "1a", 0, 0, 0], ["Li", "2i", 0.0009, 0.012, 0.3315], ["Li", "2i", 0.0909, 0.3804, 0.9129], ["Li", "2i", 0.0912, 0.382, 0.5799], ["Cu", "2i", 0.4507, 0.7659, 0.8693], ["Cu", "2i", 0.4588, 0.7706, 0.2067], ["Cu", "2i", 0.4591, 0.7711, 0.5374], ["O", "2i", 0.1997, 0.706, 0.3177], ["O", "2i", 0.2027, 0.6847, 0.6431], ["O", "2i", 0.2046, 0.6811, 0.9854], ["O", "2i", 0.2799, 0.1612, 0.5733], ["O", "2i", 0.2858, 0.1633, 0.9084], ["O", "2i", 0.2965, 0.1449, 0.2389]]}}, "notes_on_the_results": {"notes": ["DFT reaches this structure both by itself and after a learned potential has taken the relaxation's first steps. No distortion of lower symmetry was looked for, except any that an order of spins or orbitals brings, so the crystal may be unstable against one.", "The states at the Fermi level are averaged over about 0.1 eV. Its bands overlap so little that this average may be what gives it most of them, so they and the Sommerfeld coefficient are only rough.", "The crystal's relaxation moved far from the starting structure.", "Through its 4 O, Li1 shares edges with 2 Li and 2 Cu, and corners with 2 Li (Li–O–Li 88°) and 4 Cu. Through their 5 O, Li2 and Li4 each share edges with 3 Li and 2 Cu, and corners with 3 Li (Li–O–Li 94 to 121°) and 6 Cu. Through its 4 O, Li3 shares edges with 2 Li and 1 Cu, and corners with 3 Li (Li–O–Li 88 to 113°) and 6 Cu. Through their 4 O, Cu1 and Cu2 each share edges with 2 Li and 2 Cu, and corners with 7 Li. Through its 4 O, Cu3 shares edges with 2 Li and 2 Cu, and corners with 6 Li.", "The magnetic order is undecided, since the lowest states are too close to rank with confidence.", "It has no gap, as the valence and conduction bands overlap, by at least 0.05 eV."]}, "run_times": {"relaxation_and_ground_state": ["The learned potential PET-MAD, first guess at the structure, which DFT may not use (25 atoms): 18 s on 4 vCPUs (Intel Xeon).", "r²SCAN single point, 35 runs: from 8 s (25 atoms, 140 k-points, light settings) to 7.2 min (100 atoms, 120 k-points, spin-polarised) on 16 vCPUs, summing to 34 min.", "r²SCAN relaxation, 6 runs (25 atoms): from 24 s (60 k-points, spin-polarised, 2 steps) to 3.7 min (140 k-points, spin-polarised, 13 steps) on 16 vCPUs (Intel Xeon), summing to 11 min.", "r²SCAN single point with band energies, 3 runs (25 atoms, 480 k-points, spin-polarised): from 73 s (bands at 15 k-points) to 3.4 min (bands at 517 k-points) on 16 vCPUs (Intel Xeon), summing to 7.0 min.", "Together these used 14 vCPU-hours."]}}